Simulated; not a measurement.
{"formula": "K2CdNiF6", "space_group": "Fm-3m", "property": "magnetic ordering temperature, exchange couplings and magnons", "method": {"name": "r²SCAN+U (U = 2.4 eV on Ni) fit to collinear orders' energies, with a classical Monte Carlo", "program": "The DFT code and UppASD 6.0.2", "known_error": "On oxides and fluorides with a U it was mostly too low, and came within a quarter of the measured ordering temperature for 7 of 9 in our first test but only 1 of 11 in a second, where it gave 0.1 to 2 times the measured one, and it was far too high for a ferromagnetic iodide."}, "notes": ["The couplings are from the energies of collinear orders, with the relaxed crystal held. 10 runs were made, in cells of up to 40 atoms. The k-meshes have 16 to 36 points.", "The magnons are from linear spin-wave theory without anisotropy.", "The Curie–Weiss temperature is much rougher than an ordering temperature, and can have the wrong sign where couplings compete.", "A coupling's neighbours are the number of such pairs that an atom of its first site has, on average.", "With the same couplings, quantum spins S would have mean-field and Curie–Weiss temperatures (S + 1)/S times as large as these classical ones.", "With a U the couplings and magnons may still be too strong. Classical spins order too low, which can hide that in the temperature.", "The remaining notes are on the crystal's structure and ground state.", "In our tests on five chlorides and bromides, the gap in r²SCAN with a U was up to 1.5 eV too narrow. We have tested no fluoride, whose gap may be several eV too narrow.", "r²SCAN+U can choose the wrong magnetic order, or give one to a crystal that really has none."], "caution": "Some of these results are doubtful; see the notes after them.", "values": {"neel_temperature_K": 3.3, "mean_field_temperature_K": 8.1, "curie_weiss_temperature_K": -22, "model_keeps_the_order": true, "magnon_bandwidth_meV": 4.0, "fastest_magnon_speed_km_per_s": 2.5, "slowest_magnon_speed_km_per_s": 0.57, "mean_spins_with_what_they_induce_μB": {"Ni": 2.0}, "chief_couplings": [{"pair": "Ni–Ni", "distance_Å": 5.93, "neighbours": 12, "spins": "67% opposed", "J_meV": -0.48}, {"pair": "Ni–Ni", "distance_Å": 8.38, "neighbours": 6, "spins": "parallel", "J_meV": 0.03}]}, "structure": {"cell": {"a": 8.383}, "sites": [["K", "8c", 0.25, 0.25, 0.25], ["Cd", "4a", 0, 0, 0], ["Ni", "4b", 0.5, 0.5, 0.5], ["F", "24e", 0.2618, 0, 0]], "relaxed_in": "r²SCAN+U (U = 2.4 eV on Ni)", "starting_structure": "a guess, made by putting other elements into a known structure and scaling its cell"}, "ground_state": {"method": "r²SCAN+U", "program": "dft", "energy_above_hull_meV_per_atom": 13, "magnetic_order": "antiferromagnetic"}, "notes_on_the_results": {"notes": ["They are fitted to E = −Σ J e·e over pairs of unit vectors, so a positive J favours parallel spins. There are 2 couplings, out to 8.4 Å, which take in those of longer bonds. The fit misses the energies by 0.00 meV per spin, where those energies span 3.8 meV per spin.", "All of one atom's couplings add up to: Ni +2.08 meV. In such a sum each counts as positive where it favours this order. In the model, parallel spins lie 3.8 meV per spin above this order, with the structure held.", "In the model this order is stable against every small turn, so no spiral, canting or other order lies lower.", "Couplings that oppose this order cancel 48% of those that favour it. The Monte Carlo's figure is sensitive to errors in that share.", "The remaining notes are on the crystal's structure and ground state.", "In rougher runs, whose k-points may differ, another magnetic order lies only 1.1 meV per Ni above the one that is given, and has a gap in r²SCAN+U that is about 0.3 eV wider."]}, "run_times": {"this_property": ["r²SCAN+U single point, 6 runs (spin-polarised): from 16 s (20 atoms, 32 k-points) to 35 s (40 atoms, 16 k-points) on 4 vCPUs (Intel Xeon), summing to 2.3 min.", "r²SCAN+U single point, 4 runs (40 atoms, 16 k-points, spin-polarised): 8 to 37 s each on 16 vCPUs, summing to 74 s.", "UppASD, classical Heisenberg Monte Carlo temperature scan with the model's ground state and spin waves (2 spins and 18 couplings per cell, supercells of some thousands of spins): 23 s on 16 vCPUs (AMD EPYC).", "Together these used 35 vCPU-minutes."]}}